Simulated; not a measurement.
{"formula": "CdZn3O4", "space_group": "Pmn2_1", "property": "doping limits", "method": {"name": "r²SCAN supercells of the charged native defects, at one k-point, corrected for their size, and set against HSE06's band edges", "program": "VASP 6.6.1, with our DFT code for the band edges and the permittivity, and pydefect 0.10.1 for the correction", "known_error": "Where two crystals' limits differed by 0.75 eV or more, the one with the lower value had reached the higher measured carrier density in 26 of 26 p-type pairs, mostly against three oxides, and 36 of 47 n-type ones, and in wide gaps the limits can be too hopeful by 0.7 eV or more."}, "notes": ["The limits are from vacancies of Cd, Zn and O; interstitial Cd, Zn and O; the antisites O on Cd, O on Zn, Cd on O and Zn on O. Net charges are in brackets, with any spin. With its electrons paired, each is taken at its usual charges, or, if it has none, at growing charges of both signs, up to one that is too great for it, and beyond 4 only as far as its ions' full charges lead. Unpaired electrons are tried where one of those states has a level for them. A listed state needn't be the defect's stable one anywhere in the gap, and at a high charge may include carriers that the host traps beside it. The supercell has 64 atoms, and its images lie 10.3 Å apart. There, at one mean-value k-point, away from Γ, VASP relaxed 79 defect structures with PBEsol, and then, with r²SCAN, each defect's best at each charge that it held. A relaxation stops, often at its first step in the second functional, once it is predicted to gain under 4 meV more in the first or 8 meV in the second, and that gain is counted. One that runs out of steps may have up to 50 meV left. The size correction (after Kumagai and Oba) uses a static permittivity of 9.7 to 10.6 by axis.", "A limit is the Fermi level at which the first of these native defects costs nothing, and says nothing of whether a dopant dissolves or is shallow.", "The remaining notes are on the crystal's structure and ground state.", "The gap of an oxide of Zn, Cd, In or tetravalent Sn in r²SCAN is often half the real one."], "caution": "Some of these results are doubtful; see the notes after them.", "structure": {"cell": {"a": 6.657, "b": 5.757, "c": 5.338}, "sites": [["Cd", "2a", 0, 0.1637, 0], ["Zn", "2a", 0, 0.8226, 0.4986], ["Zn", "4b", 0.2486, 0.3361, 0.5005], ["O", "2a", 0, 0.1585, 0.583], ["O", "2a", 0, 0.8025, 0.129], ["O", "4b", 0.2325, 0.6545, 0.6319]], "relaxed_in": "r²SCAN", "starting_structure": "a calculated one from the Alexandria database"}, "values": {"host_band_gap_eV": 1.99, "p_type_limit_above_valence_band_eV": 0.17, "n_type_limit_below_conduction_band_eV": -1.74, "growth_for_these_limits": "the best for each doping"}, "ground_state": {"method": "r²SCAN", "program": "our DFT code", "energy_above_hull_meV_per_atom": 25, "magnetic_order": "none"}, "notes_on_the_results": {"notes": ["Aligned by the mean electrostatic potential, HSE06's valence-band top lies 0.86 eV below r²SCAN's, and its conduction-band bottom 0.34 eV above r²SCAN's, whose gap is 0.78 eV with the supercell's settings. The chemical potentials are bounded by the crystal's competing phases, calculated in our DFT code with r²SCAN at 0 K, and by O₂ at 1000 K and 1 bar, with free energies from CODATA and the NIST-JANAF tables. Any lower form of its own formula is ignored. These energies put the crystal 25 meV per atom above its competing phases of other formulas, which is within the functional's error, so it is taken as level with them, which narrows the chemical potentials' range or fixes them.", "p-type limit: 0.17 eV, counted from the valence-band top into the gap. With the Fermi level there, the O vacancy (2+) costs nothing. By HSE06's edges that is too near the edge to tell whether p-type doping is hindered. This is with chemical potentials, counted from the elements at 0 K, of −1.41 eV for Cd, −2.17 eV for Zn and −1.10 eV for O, in equilibrium with O₂ gas at 1000 K and 1 bar, solid CdO from the Materials Project and solid ZnO from the Materials Project.", "In that growth, with the Fermi level at the valence-band top, the formation energies, in the order in which the donors would pin it, are −0.34 eV for the O vacancy (2+), −0.03 eV for interstitial Zn (2+), 0.35 eV for interstitial Cd (2+), 0.76 eV for Cd on O (4+), 0.83 eV for Zn on O (4+), 1.04 eV for Cd on O (3+, spin 1/2), 1.42 eV for Cd on O (2+), 1.98 eV for Zn on O (2+), 4.51 eV for O on Zn (+, spin 1/2) and 4.64 eV for O on Cd (+, spin 1/2). Around the O vacancy (2+), its 3 nearest Zn (at first 1.98 Å away) move about 0.45 Å outwards, and its nearest Cd (at first 2.19 Å away) moves about 0.3 Å outwards.", "n-type limit: −1.74 eV, counted from the conduction-band bottom into the gap, and so inside the band. Only with the Fermi level there would the Cd vacancy (2−) cost nothing. This is with chemical potentials, counted from the elements at 0 K, of 0.00 eV for Cd, −0.76 eV for Zn and −2.51 eV for O, in equilibrium with elemental Cd, solid CdO from the Materials Project and solid ZnO from the Materials Project.", "In that growth, with the Fermi level at the conduction-band bottom, the formation energies, in the order in which the acceptors would pin it, are 3.48 eV for the Cd vacancy (2−), 3.80 eV for the Zn vacancy (2−), 4.26 eV for interstitial O (2−), 7.40 eV for O on Cd (2−), 7.59 eV for O on Zn (2−), 4.19 eV for interstitial O (−, spin 1/2), 4.89 eV for the Cd vacancy (−, spin 1/2), 5.26 eV for the Zn vacancy (−, spin 1/2), 7.33 eV for O on Cd (−, spin 1/2) and 7.60 eV for O on Zn (−, spin 1/2). Where a defect costs more at a greater charge, by these energies it never takes that charge with the Fermi level in the gap. Around the Cd vacancy (2−), its 4 nearest O (at first 2.18 to 2.23 Å away) move by 0.1 to 0.3 Å outwards.", "O on Cd (2+) and O on Zn (2+) are left out, since each doesn't hold that charge here, and takes electrons from the valence band or from distant atoms. O on Cd (4−), O on Cd (3−), O on Zn (4−), O on Zn (3−), Cd on O (2−), Cd on O (−), Zn on O (2−) and Zn on O (−) are left out, since each doesn't hold that charge here, and gives electrons to the conduction band or to distant atoms. Whether a defect holds a charge was tested only in PBEsol or r²SCAN, so a state that is left out might be held with the Fermi level between r²SCAN's band edge and HSE06's. Both limits lie beyond r²SCAN's own band edges, so such a state could pin the Fermi level sooner. A hole or an electron in a wide orbital that is made of a band's own states is taken to move with that band's edge from r²SCAN to HSE06. The formation energies above include that change, which is 0.86 eV for the Cd vacancy (−, spin 1/2) and 0.86 eV for the Zn vacancy (−, spin 1/2). Far inside a band, a charge state that wasn't calculated can form first. So may one that the defect doesn't hold at the band's edge. Such a limit can therefore be too hopeful, by up to about 1 eV.", "The remaining notes are on the crystal's structure and ground state.", "Learned potentials relaxed some other structures of this formula and put them higher, and DFT didn't calculate them, so one may still be lower."]}, "run_times": {"this_property": ["Our DFT code, r²SCAN single point (16 atoms, 48 k-points): 13 s on 4 vCPUs (Intel Xeon).", "Our DFT code, HSE06 single point (16 atoms, 90 k-points): 2.0 min on 16 vCPUs (Intel Xeon).", "Our DFT code, r²SCAN single point with band energies (16 atoms, 108 k-points, bands at 4 k-points): 26 s on 4 vCPUs (Intel Xeon).", "Our DFT code, r²SCAN DFPT Γ-point phonons, permittivity and Born charges with their ground state (16 atoms, 200 k-points, 990-point k-mesh for the density and further k-points of its own for the field's response): 4.9 min on 16 vCPUs (AMD EPYC).", "pydefect, finite-size charge corrections, 99 runs: 1 to 3 s each on 4 vCPUs, summing to 3.5 min.", "Its runs, timed or not, include those on the perfect crystal, and any on an element, but not those behind its hull of competing phases."]}}